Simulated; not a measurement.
{"formula": "Sr2ScTaS6", "space_group": "P2_1/c", "property": "effective masses", "method": {"name": "r²SCAN without spin–orbit coupling or phonons, as the bare bands' conductivity masses, averaged over each edge's carriers at 300 K", "program": "The DFT code and BoltzTraP2 26.3.1", "known_error": "In our tests against HSE06 with spin–orbit coupling, r²SCAN's mean masses were 8% off for the electrons of 12 semiconductors and 13% off for the holes of nine, which were mostly too light."}, "notes": ["A carrier's mass is the harmonic mean over directions.", "The distance to the next band is the least at one k-point, among the states within 0.1 eV of the edge.", "Spin–orbit coupling on its heavy atoms can change the masses markedly.", "Coordinates of k are in the reciprocal axes of the conventional cell.", "The remaining notes are on the crystal's structure and ground state.", "The gap in r²SCAN is typically 20 to 30% too narrow, by our tests.", "With spin–orbit coupling a gap in r²SCAN is usually too narrow, so it needn't be nearer the real one than the gap without."], "values": {"electron_mass_mₑ": 0.46, "electron_masses_by_direction_mₑ": {"at 4° from the normal to the ab plane": 0.33, "along b": 0.53, "at 4° from a": 0.61}, "electron_density_of_states_mass_mₑ": 1.8, "effective_density_of_conduction_states_at_300_K_per_cm3": 6.3e+19, "conduction_bottom_at": "zone-boundary point k = (0.5, 0.5, −0.5)", "distance_to_the_next_conduction_band_eV": 0.0, "hole_mass_mₑ": 0.68, "hole_masses_by_direction_mₑ": {"at 13° from c": 0.56, "at 13° from the normal to the bc plane": 0.72, "along b": 0.8}, "hole_density_of_states_mass_mₑ": 0.87, "effective_density_of_valence_states_at_300_K_per_cm3": 2e+19, "valence_top_at": "Γ", "distance_to_the_next_valence_band_eV": 0.0}, "structure": {"cell": {"a": 6.684, "b": 7.028, "c": 11.73, "beta": 124.59}, "sites": [["Sr", "4e", 0.2734, 0.0776, 0.75], ["Sc", "2a", 0, 0, 0], ["Ta", "2d", 0.5, 0, 0.5], ["S", "4e", 0.1662, 0.0139, 0.2561], ["S", "4e", 0.2465, 0.6918, 0.0456], ["S", "4e", 0.3574, 0.2049, 0.0457]], "relaxed_in": "r²SCAN", "starting_structure": "a calculated one from the Alexandria database"}, "ground_state": {"method": "r²SCAN", "program": "dft", "energy_above_hull_meV_per_atom": 33, "magnetic_order": "none"}, "notes_on_the_results": {"notes": ["The conduction band comes within 0.02 eV of its bottom at Γ too.", "Two bands meet at the conduction bottom."]}, "run_times": {"this_property": ["r²SCAN single point with band energies, 6 runs (20 atoms, 24 k-points): from 12 s (bands at 39 k-points) to 49 s (bands at 320 k-points) on 16 vCPUs, summing to 3.1 min.", "r²SCAN single point with band energies (20 atoms, 24 k-points, bands at 1 k-point): 18 s on 4 vCPUs (AMD EPYC).", "BoltzTraP2, band interpolation and Boltzmann transport (20 atoms, 10 bands, 778 irreducible k-points): 39 s on 4 vCPUs (AMD EPYC).", "Together these used 53 vCPU-minutes."]}}